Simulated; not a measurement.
{"formula": "AlSnBrCl4", "space_group": "C2/m", "property": "lattice thermal conductivity", "of": {"temperature_K": 300}, "method": {"name": "harmonic phonons by finite displacements in r²SCAN+rVV10", "program": "Our DFT code for the forces and phonopy 4.13 for the interpolation, with our own scripts for the force constants and sums", "known_error": "In our tests of r²SCAN, 11 of 136 crystals with a measured structure had an imaginary mode, and in 7 crystals whose lowest mode was at 20i to 73i cm⁻¹, VASP's lay within 9 cm⁻¹ of it."}, "notes": ["Wavevectors q are in the reciprocal axes of the conventional cell.", "The values leave out spin–orbit coupling.", "The remaining notes are on the crystal's structure and ground state.", "The gap of a halide in r²SCAN+rVV10 is typically 25 to 35% too narrow, by our tests."], "caution": "Some of these results are doubtful; see the notes after them.", "values": {"conductivity_W_per_m_K": null}, "structure": {"cell": {"a": 11.639, "b": 9.03, "c": 9.526, "beta": 114.49}, "sites": [["Al", "4i", 0.1404, 0, 0.3371], ["Sn", "4i", 0.4381, 0, 0.7635], ["Br", "4i", 0.3317, 0, 0.9689], ["Cl", "4i", 0.1589, 0, 0.571], ["Cl", "4i", 0.3286, 0, 0.3531], ["Cl", "8j", 0.0284, 0.1843, 0.2075]], "relaxed_in": "r²SCAN+rVV10", "starting_structure": "a calculated one from the Alexandria database"}, "ground_state": {"method": "r²SCAN+rVV10", "program": "our DFT code", "energy_above_hull_meV_per_atom": 44, "magnetic_order": "none"}, "notes_on_the_results": {"notes": ["No conductivity was calculated, since the Boltzmann equation needs every phonon to be real.", "There are imaginary modes at 6 of the 6 wavevectors that were calculated. The lowest calculated mode is 37i cm⁻¹ at q = (1, 0, 1/2). It has 92% of its kinetic energy on Cl. Cl moves furthest. So the crystal would distort at 0 K, unless zero-point motion prevents it. Heat can make such a structure stable, which harmonic phonons can't show."]}, "run_times": {"this_property": ["Our DFT code, r²SCAN+rVV10 single point (14 atoms, 32 k-points): 28 s on 4 vCPUs (Intel Xeon).", "Our DFT code, r²SCAN+rVV10 single point, 107 runs: from 5 s (14 atoms, 32 k-points) to 44 s (28 atoms, 16 k-points) on 16 vCPUs, summing to 32 min.", "Our DFT code, r²SCAN DFPT permittivity and Born charges with their ground state (14 atoms, 18 k-points, 48-point k-mesh for the density and further k-points of its own for the field's response): 40 s on 16 vCPUs (Intel Xeon).", "phonopy, phonon spectrum and thermal properties from given force constants (14 atoms): 8 s on 4 vCPUs (Intel Xeon).", "phonopy, phonon density of states from given force constants (14 atoms): 4 s on 4 vCPUs (Intel Xeon).", "Together these used 8.7 vCPU-hours."]}}